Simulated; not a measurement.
{"formula": "CdS", "space_group": "Fm-3m", "property": "surface energy and band edges", "of": {"face": "(1 1 1)", "termination": "half a plane of S, with Cd at 1.57 Å beneath it as cut"}, "method": {"name": "r²SCAN on a slab, with HSE06 for the band edges that are marked so", "program": "dft", "known_error": "In our tests on ten faces, ionisation energies were on average 0.4 eV off in HSE06 and 0.8 in r²SCAN, and up to 1.1 and 1.7 too low (MgO), and seven faces' affinities 0.3 and 0.4 eV off on average, and up to 0.9 and 1.2; the surface energy is untested."}, "notes": ["The band edges are the crystal's own, and leave out the face's states in the gap.", "The cut leaves half of one plane on each side, and a face that ends in a whole plane can have very different values.", "The cut breaks 23.3 Cd–S (2.73 Å) bonds per nm², for the two new faces together.", "The slab is bare and stoichiometric. A learned potential (PET-OMat) chose its cut and starting positions, from which r²SCAN relaxed it, with its middle held. A reconstruction may have been missed.", "The remaining notes are on the crystal's structure and ground state.", "A real form can lie above another if it is made at high pressure or temperature. DFT can also misrank two forms, as r²SCAN puts rutile above anatase, and hcp Co above bcc."], "caution": "The crystal's structure or ground state is in some doubt; see the notes after the results.", "structure": {"cell": {"a": 5.453}, "sites": [["Cd", "4a", 0, 0, 0], ["S", "4b", 0.5, 0.5, 0.5]], "relaxed_in": "r²SCAN", "starting_structure": "a calculated one from the Materials Project", "slab": {"atoms": 28, "thickness_A": 22.0, "surface_cell": {"a": 3.86, "b": 6.68, "gamma": 90.0}}}, "values": {"surface_energy_J_per_m2": 0.67, "ionisation_energy_eV": 6.76, "electron_affinity_eV": 6.01, "ionisation_energy_hse06_eV": 7.1, "electron_affinity_hse06_eV": 5.87, "gap_at_face_eV": 0.18, "filled_surface_states_above_valence_top_eV": 0.58, "tensile_surface_stress_averaged_over_directions_N_per_m": -0.2, "outer_atoms_move_out_from_slab_middle_A": {"S": -0.07}}, "measured": ["Measured on CdS (P63mc): electron affinity 4.8 eV (single crystal, photoemission).", "Measured on CdS (P63mc): electron affinity 4.5 eV.", "Measured on CdS (P63mc): ionisation energy 7.21 eV."], "ground_state": {"method": "r²SCAN", "program": "dft", "energy_above_hull_meV_per_atom": 80, "magnetic_order": "none"}, "notes_on_the_results": {"notes": ["The remaining notes are on the crystal's structure and ground state.", "The crystal lies 80 meV per atom above another structure of this formula, a measured one (COD 1011054) in space group P6_3mc.", "At its size, the gap in r²SCAN is typically 20 to 40% too narrow, by our tests, and can be under half the real one."]}, "run_times": {"this_property": ["The learned potential PET-OMat, first guess at the structure, which DFT may not use (2 atoms): 8 s on 4 vCPUs (AMD EPYC).", "The learned potential PET-OMat, screening and relaxations of candidate slabs, 3 runs (at most 128 atoms): from 20 s (1 face) to 86 s (7 faces) on 16 vCPUs (AMD EPYC), summing to 2.4 min.", "r²SCAN relaxation in a fixed cell, 6 runs (cell with vacuum): from 12 s (20 atoms, 24 k-points, 5 steps) to 49 s (52 atoms, 12 k-points, 6 steps) on 16 vCPUs (AMD EPYC), summing to 2.5 min.", "r²SCAN single point, 7 runs (cell with vacuum): from 11 s (24 atoms, 32 k-points) to 37 s (52 atoms, 20 k-points) on 16 vCPUs (AMD EPYC), summing to 2.2 min.", "r²SCAN single point, 5 runs: from 8 s (4 atoms, 440 k-points) to 16 s (24 atoms, 15 k-points, cell with vacuum) on 4 vCPUs (AMD EPYC), summing to 61 s.", "r²SCAN single point with band energies, 3 runs (cell with vacuum): from 28 s (28 atoms, 40 k-points, bands at 26 k-points) to 62 s (52 atoms, 20 k-points, bands at 20 k-points) on 16 vCPUs (AMD EPYC), summing to 2.1 min.", "r²SCAN single point with band energies, 2 runs (2 atoms, bands at 1 k-point): 4 s (7×7×7 k-mesh) and 4 s (432 k-points) on 4 vCPUs (AMD EPYC).", "HSE06 single point with band energies (2 atoms, 7×7×7 k-mesh, bands at 3 k-points): 5 s on 16 vCPUs (AMD EPYC).", "HSE06 single point, 3 runs (cell with vacuum): from 2.4 min (20 atoms, 15 k-points) to 26 min (36 atoms, 9 k-points) on 16 vCPUs (AMD EPYC), summing to 32 min.", "Together these used 11 vCPU-hours.", "These runs were for 3 cuts of its faces together."]}}